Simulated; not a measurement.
{"formula": "RbHgPuS3", "space_group": "Cmcm", "property": "orbital make-up of the electronic states", "method": {"name": "r²SCAN+rVV10, with Löwdin's projections of the states", "program": "our DFT code", "known_error": "In our tests on 61 crystals, our DFT code and VASP agreed within 0.05 eV on a centre and 1 point on a share nine times in ten, but another choice of orbitals often changes a share by 10 to 60% of itself, and typically moves a centre by 0.1 eV, or by 0.3 for an early metal's d and 0.7 for a metal's p."}, "notes": ["Our DFT code projects the states on free atoms' orbitals, made orthogonal by Löwdin's method, and our own script averages over energy, so counts and shares are approximate.", "A shell's centre is the mean energy of the middle 80% of its filled states, over all its element's atoms, and its marks are the means around their 10% and 90% points. Its count includes its share of the bonds, so a formally empty shell has one too.", "Energies are from the valence-band top, and states are counted down to −12 eV, or −17 for Rb 4p, Hg 5d, Pu 6d and S 3p. A shell may have gaps between its marks, so its centre is a mean and needn't be a level. Weight in a distant band can pull a mark far out, and the centre too.", "In reality the 5f states of Pu are much changed by spin–orbit coupling and by correlation, which are left out, so their figures are only a rough guide.", "The shares of the highest filled and the lowest empty state are means over any states that are degenerate with them. Those within 0.3 eV can differ, since a flatter band nearby can outweigh that state.", "The rest of the states lies in shells that aren't named, such as most elements' outer s, or in no orbital, as between the atoms. Most metals' empty p shells aren't projected on, so their neighbours' counts and shares take in part of that weight.", "The d shell of Pu is wide enough to take in part of the neighbours' states, so its weight in the filled states can be too high.", "These states are calculated without spin–orbit coupling, which would split Hg 5d and Rb 4p.", "The remaining notes are on the crystal's structure and ground state.", "A partly filled 5f shell has several states in r²SCAN, and a calculation can end in one that is up to 0.1 eV per atom above the lowest, with another gap and another ranking of the magnetic orders.", "r²SCAN puts the filled 5f levels of plutonium too high and the empty ones too low, so the real gap may be much wider than r²SCAN's.", "r²SCAN+rVV10 can choose the wrong magnetic order, or give one to a crystal that really has none."], "caution": "The crystal's structure or ground state is in some doubt; see the notes after the results.", "values": {"filled_shells": {"Rb 4p": {"electrons_per_atom": 6.0, "centre_eV": -11.57, "lower_mark_eV": -11.7, "upper_mark_eV": -11.5}, "Hg 5d": {"electrons_per_atom": 9.9, "centre_eV": -7.87, "lower_mark_eV": -8.1, "upper_mark_eV": -6.6}, "Pu 6d": {"electrons_per_atom": 2.1, "centre_eV": null, "lower_mark_eV": null, "upper_mark_eV": -2.5}, "Pu 5f": {"electrons_per_atom": 5.4, "centre_eV": -0.73, "lower_mark_eV": -2.2, "upper_mark_eV": -0.1}, "S 3p": {"electrons_per_atom": 4.8, "centre_eV": -2.99, "lower_mark_eV": -5.3, "upper_mark_eV": -1.9}}, "shares_within_0.3_eV_of_the_valence_band_top_percent": {"Pu 5f": 94, "S 3p": 5, "the rest": 1}, "shares_within_0.3_eV_of_the_conduction_band_bottom_percent": {"Pu 5f": 87, "S 3p": 7, "Pu 6d": 3, "the rest": 3}, "shares_of_the_highest_filled_state_percent": {"Pu 5f": 68, "S 3p": 30, "Hg 5d": 1, "the rest": 2}, "shares_of_the_lowest_empty_state_percent": {"Pu 5f": 92, "S 3p": 4, "Hg 5d": 1, "the rest": 4}, "other_spins_edge_below_the_valence_band_top_eV": 1.59, "other_spins_edge_above_the_conduction_band_bottom_eV": 0.19, "top_and_bottom_have_opposite_spins": false}, "structure": {"cell": {"a": 4.182, "b": 14.535, "c": 10.798}, "sites": [["Rb", "4c", 0, 0.2619, 0.25], ["Hg", "4c", 0, 0.5522, 0.25], ["Pu", "4a", 0, 0, 0], ["S", "4c", 0, 0.9383, 0.25], ["S", "8f", 0, 0.3734, 0.545]], "relaxed_in": "r²SCAN+rVV10", "starting_structure": "a calculated one from the Alexandria database"}, "ground_state": {"method": "r²SCAN+rVV10", "program": "our DFT code", "energy_above_hull_meV_per_atom": 14, "magnetic_order": "ferromagnetic", "kind_of_order_is_decided_in_this_method": false}, "notes_on_the_results": {"notes": ["Part of Pu 6d lies far down, among the s bands, which pull its lower mark down to −13.3 eV, and can pull its centre too, which comes out at −5.55 eV, so neither is given as a value.", "The highest energy at which Rb 4p holds most of the states is −11.42 eV, and the next band begins 3.25 eV above that.", "The remaining notes are on the crystal's structure and ground state.", "The ground state's moments on plutonium are the spins alone, without the orbital moments that spin–orbit coupling brings. The real moments on plutonium, and their order, may be quite different, or they may vanish.", "The magnetic order is undecided, since the lowest states are too close to rank with confidence."]}, "run_times": {"this_property": ["Our DFT code, r²SCAN+rVV10 single point with density of states (12 atoms, 147 k-points, 1,176-point k-mesh for the density of states, spin-polarised): 2.4 min on 16 vCPUs (Intel Xeon)."]}}